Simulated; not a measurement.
{"formula": "SrSn3Te4", "space_group": "P4/mmm", "property": "lattice thermal conductivity", "of": {"temperature_K": 300}, "method": {"name": "harmonic phonons by finite displacements in r²SCAN+rVV10", "program": "Our DFT code for the forces and phonopy 4.13 for the interpolation, with our own scripts for the force constants and sums", "known_error": "In our tests of r²SCAN, 11 of 136 crystals with a measured structure had an imaginary mode, and in 7 crystals whose lowest mode was at 20i to 73i cm⁻¹, VASP's lay within 9 cm⁻¹ of it."}, "notes": ["The values leave out spin–orbit coupling.", "The remaining notes are on the crystal's structure and ground state.", "The ground state's two gaps alone don't show whether spin–orbit coupling has inverted the bands.", "With spin–orbit coupling a gap in r²SCAN+rVV10 is usually too narrow, unless the bands are inverted, so it needn't be nearer the real one than the gap without."], "caution": "Some of these results are doubtful; see the notes after them.", "structure": {"cell": {"a": 4.54, "c": 12.906}, "sites": [["Sr", "1a", 0, 0, 0], ["Sn", "1b", 0, 0, 0.5], ["Sn", "2h", 0.5, 0.5, 0.2534], ["Te", "1c", 0.5, 0.5, 0], ["Te", "1d", 0.5, 0.5, 0.5], ["Te", "2g", 0, 0, 0.2566]], "relaxed_in": "r²SCAN+rVV10", "starting_structure": "a calculated one, made by putting other elements into a structure from the Materials Project or the Crystallography Open Database and relaxing it with the learned potential PET-OMat"}, "values": {"conductivity_W_per_m_K": null}, "ground_state": {"method": "r²SCAN+rVV10", "program": "our DFT code", "energy_above_hull_meV_per_atom": 28, "magnetic_order": "none"}, "notes_on_the_results": {"notes": ["No conductivity was calculated, since the Boltzmann equation needs every phonon to be real.", "There are imaginary modes at 5 of the 6 wavevectors that were calculated. The lowest calculated mode is 46i cm⁻¹ at Γ. It has 56% of its kinetic energy on Sn and 44% on Te, and moves the atoms mostly perpendicular to c. Sn moves furthest. So the crystal would distort at 0 K, unless zero-point motion prevents it. Heat can make such a structure stable, which harmonic phonons can't show.", "The remaining notes are on the crystal's structure and ground state.", "In r²SCAN+rVV10, a gap as narrow as this crystal's is often half the real one, or less."]}, "run_times": {"this_property": ["Our DFT code, r²SCAN+rVV10 single point (8 atoms, 256 k-points): 16 s on 4 vCPUs (AMD EPYC).", "Our DFT code, r²SCAN+rVV10 single point, 29 runs: from 11 s (8 atoms, 256 k-points) to 84 s (16 atoms, 128 k-points) on 16 vCPUs, summing to 22 min.", "Our DFT code, r²SCAN DFPT permittivity and Born charges with their ground state (8 atoms, 128 k-points, 432-point k-mesh for the density and further k-points of its own for the field's response): 13 min on 4 vCPUs (Intel Xeon 6975P-C).", "phonopy, phonon spectrum and thermal properties from given force constants (8 atoms): 2 s on 4 vCPUs (AMD EPYC).", "phonopy, phonon density of states from given force constants (8 atoms): 2 s on 4 vCPUs (AMD EPYC).", "Together these used 6.7 vCPU-hours."]}}